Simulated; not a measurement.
{"formula": "Rh3Au2In8", "space_group": "Cmmm", "property": "relaxed structure and formation energy", "method": {"name": "r²SCAN", "program": "dft", "known_error": "On alloys and other crystals with few anions or none in our tests, it missed measured formation enthalpies by 0.05 eV per atom and volumes by 1.5% on average. Its competing phases and elements may have used any of our builds. Put on one zero, their energies agreed within 0.13 meV per atom in nine of ten, but about one magnetic run in fifty ended in another state."}, "notes": ["A learned potential took the relaxation's first steps, and DFT finished it. No distortion of lower symmetry was looked for, except any that an order of spins or orbitals brings, so the crystal may be unstable against one.", "The values with spin–orbit coupling rest on a further run, with no atom moved. All the others leave it out.", "The hull is built from a list of measured and predicted phases of these elements, in the same method. Most of those were relaxed by a learned potential and then loosely by DFT, which in a few left the potential's cell as it was.", "In our tests the cohesive energies of 22 transition metals missed by 0.4 eV per atom on average, and a compound carries its elements' errors in proportion.", "The states at the Fermi level are averaged over about 0.1 eV.", "A label such as Rh1 counts that element's sites, in the structure's order.", "The formation energy is relative to fcc Rh, fcc Au and tetragonal In.", "Our list of phases has no other structure of this formula, so none was compared."], "values": {"formation_energy_eV_per_atom": -0.393, "energy_above_hull_meV_per_atom": 19, "cohesive_energy_eV_per_atom": 3.65, "band_gap_eV": 0.0, "states_at_fermi_level_per_eV_per_atom": 0.37, "unenhanced_sommerfeld_coefficient_mJ_per_K2_per_mol_of_atoms": 0.87, "density_g_per_cm3": 10.0, "volume_Å3_per_atom": 20.71, "magnetic_order": "none", "formation_energy_with_spin_orbit_eV_per_atom": -0.4, "band_gap_with_spin_orbit_eV": 0.0, "states_at_fermi_level_with_spin_orbit_per_eV_per_atom": 0.37, "dimensions_of_bonding": 3, "is_polar": false, "nearest_neighbours_Å": {"Rh–In": 2.73, "Au–In": 2.79}, "neighbours": {"Rh1": "8 In at 2.79 Å, 4 Rh at 3.15 Å and 2 Au at 3.30 Å", "Rh2": "8 In (2 at 2.73, 4 at 2.75 and 2 at 2.78 Å) and 2 Rh at 3.15 Å", "Au": "8 In at 2.79 to 2.89 Å and 1 Rh at 3.30 Å", "In1": "4 Rh (2 at 2.73 and 2 at 2.79 Å), 2 Au at 2.81 Å and 6 In (4 at 3.24, 1 at 3.27 and 1 at 3.42 Å)", "In2": "2 Rh at 2.78 Å, 2 Au at 2.86 Å and 6 In (1 at 3.00, 4 at 3.17 and 1 at 3.42 Å)", "In3": "3 Rh (2 at 2.75 and 1 at 2.79 Å), 2 Au at 2.79 and 2.89 Å and 6 In at 3.13 to 3.43 Å"}, "lowest_mixture_of_other_formulas": [{"formula": "Rh5In6", "space_group": "P-3m1", "share_of_atoms": 0.47, "formation_energy_eV_per_atom": -0.512, "structure_is_from": "our own calculations"}, {"formula": "AuIn2", "space_group": "Fm-3m", "share_of_atoms": 0.462, "formation_energy_eV_per_atom": -0.312, "structure_is_from": "the Materials Project"}, {"formula": "RhIn3", "space_group": "P4_2/mnm", "share_of_atoms": 0.068, "formation_energy_eV_per_atom": -0.392, "structure_is_from": "the Materials Project"}], "energy_above_that_mixture_meV_per_atom": 19}, "structure": {"cell": {"a": 9.068, "b": 13.119, "c": 4.525}, "sites": [["Rh", "2a", 0, 0, 0], ["Rh", "4h", 0.2419, 0, 0.5], ["Au", "4i", 0, 0.2519, 0], ["In", "4j", 0, 0.1245, 0.5], ["In", "4j", 0, 0.3855, 0.5], ["In", "8p", 0.2448, 0.3807, 0]], "relaxed_in": "r²SCAN", "before_relaxation": {"source": "a calculated one from the Alexandria database", "space_group": "Cmmm", "cell": {"a": 9.213, "b": 13.074, "c": 4.605}, "sites": [["Rh", "2a", 0, 0, 0], ["Rh", "4h", 0.2421, 0, 0.5], ["Au", "4i", 0, 0.2505, 0], ["In", "4j", 0, 0.1249, 0.5], ["In", "4j", 0, 0.3842, 0.5], ["In", "8p", 0.2436, 0.3801, 0]]}}, "notes_on_the_results": {"notes": ["No lower state came from starting with parallel or opposed spins."]}, "run_times": {"relaxation_and_ground_state": ["The learned potential PET-MAD, first guess at the structure, which DFT may not use (13 atoms): 19 s on 4 vCPUs (Intel Xeon).", "r²SCAN single point, 8 runs (13 atoms): from 11 s (120 k-points, light settings) to 40 s (120 k-points, spin-polarised, light settings) on 4 vCPUs (Intel Xeon), summing to 2.9 min.", "r²SCAN single point, 5 runs: from 12 s (13 atoms, 336 k-points) to 32 s (26 atoms, 64 k-points, spin-polarised, light settings) on 16 vCPUs, summing to 1.7 min.", "r²SCAN relaxation, 2 runs (13 atoms): 13 s (128 k-points, 5 steps) and 15 s (336 k-points, 4 steps) on 16 vCPUs.", "r²SCAN single point with band energies (13 atoms, 180 k-points, bands at 156 k-points): 15 s on 16 vCPUs (AMD EPYC).", "r²SCAN single point with density of states (13 atoms, 105 k-points, 840-point k-mesh for the density of states): 17 s on 16 vCPUs (Intel Xeon).", "r²SCAN+SOC single point with density of states (13 atoms, 105 k-points, 840-point k-mesh for the density of states): 78 s on 16 vCPUs (Intel Xeon).", "Together these used 77 vCPU-minutes."]}}